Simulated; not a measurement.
{"formula": "CaHfNi10", "space_group": "Pmmm", "property": "electric field gradients and quadrupole couplings", "method": {"name": "r²SCAN", "program": "our DFT code", "known_error": "In our tests on 74 crystals, none a known magnet or with a U, 83 quadrupole couplings lay typically 10% from the measured ones, but small ones can be far off, and in four salts with nearly degenerate d orbitals Fe's Mössbauer splittings were mostly 1.6 to 3 times too large."}, "notes": ["The gradients are for atoms at rest. Vzz is the tensor's principal value of largest size. A coupling is the size of eQVzz/h, for the isotope's tabulated quadrupole moment Q (Stone, IAEA, INDC(NDS)-0833, 2021). A site's number counts its element's sites in the structure's order.", "Spin–orbit coupling is left out, which can move the gradients at and beside Hf. In our tests it moved some heavy elements' by next to nothing, and Bi's in Bi₂Se₃ by over half.", "The gradients are those of the magnetic state, whose order, uneven filling of the orbitals or slight distortion can give a site a gradient or an asymmetry that the structure's symmetry forbids. Where it makes a site's atoms differ, the largest is given. An NQR line leaves out the hyperfine field of that order, which would split it.", "The remaining notes are on the crystal's structure and ground state.", "r²SCAN can give a metal moments that are too large, or that the real one lacks, and can choose the wrong order."], "caution": "Some of these results are doubtful; see the notes after them.", "structure": {"cell": {"a": 3.903, "b": 4.776, "c": 8.275}, "sites": [["Ca", "1a", 0, 0, 0], ["Hf", "1g", 0, 0.5, 0.5], ["Ni", "1d", 0.5, 0, 0.5], ["Ni", "1f", 0.5, 0.5, 0], ["Ni", "2q", 0, 0, 0.341], ["Ni", "2r", 0, 0.5, 0.1775], ["Ni", "4v", 0.5, 0.2564, 0.2598]], "relaxed_in": "r²SCAN", "starting_structure": "a calculated one from the Alexandria database"}, "values": {"sites": {"Ca": {"Vzz_1e21_V_per_m2": 2.54, "asymmetry": 0.02, "Vzz_axis": "along a", "isotope": "43Ca", "quadrupole_coupling_size_MHz": 2.5, "highest_NQR_line_MHz": 0.536}, "Hf": {"Vzz_1e21_V_per_m2": 24.4, "asymmetry": 0.15, "isotope": "177Hf", "quadrupole_coupling_size_MHz": 1987, "highest_NQR_line_MHz": 425}, "Ni1": {"Vzz_1e21_V_per_m2": 1.17, "asymmetry": 0.9, "isotope": "61Ni", "quadrupole_coupling_size_MHz": 4.59, "highest_NQR_line_MHz": 2.59}, "Ni2": {"Vzz_1e21_V_per_m2": -1.17, "asymmetry": 0.41, "isotope": "61Ni", "quadrupole_coupling_size_MHz": 4.57, "highest_NQR_line_MHz": 2.35}, "Ni3": {"Vzz_1e21_V_per_m2": 1.23, "asymmetry": 0.51, "isotope": "61Ni", "quadrupole_coupling_size_MHz": 4.81, "highest_NQR_line_MHz": 2.51}, "Ni4": {"Vzz_1e21_V_per_m2": -0.63, "asymmetry": 0.04, "isotope": "61Ni", "quadrupole_coupling_size_MHz": 2.48, "highest_NQR_line_MHz": 1.24}, "Ni5": {"Vzz_1e21_V_per_m2": -1.14, "asymmetry": 0.95, "isotope": "61Ni", "quadrupole_coupling_size_MHz": 4.48, "highest_NQR_line_MHz": 2.55}}}, "ground_state": {"method": "r²SCAN", "program": "our DFT code", "energy_above_hull_meV_per_atom": 33, "magnetic_order": "ferromagnetic"}, "notes_on_the_results": {"notes": ["The gradient at Ni1, Ni2, Ni3, Ni4 and Ni5 is less sure than the known error says. In our repeats of gradients over 0.3 × 10²¹ V/m² that passed our other checks, our DFT code's and VASP's sizes differed by over a quarter at 17 of 48 sites of Ni and 12 of 44 of Ir, against 4% of all others.", "At Hf, Ni1, Ni2, Ni3, Ni4 and Ni5, a coarser mesh of k-points may change the gradient by up to a quarter, or by 0.04 × 10²¹ V/m² where it is small.", "Where the asymmetry is near 1, Vzz's sign and axis say little."]}, "run_times": {"this_property": ["Our DFT code, r²SCAN single point with electric field gradients, 2 runs (12 atoms, spin-polarised): 57 s (576 k-points) and 1.7 min (1,200 k-points) on 16 vCPUs (AMD EPYC)."]}}